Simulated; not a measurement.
{"formula": "Tl3TaS4", "space_group": "I-43m", "property": "the gap and the moments in a hybrid functional", "method": {"name": "a hybrid functional, starting from the crystal as relaxed in r²SCAN+rVV10", "program": "dft", "settings": {"hybrid": "r2SCAN0"}, "run_in": "r²SCAN0", "as_run": ["The DFT code calculated the crystal as relaxed in r²SCAN+rVV10, with no atom moved, in r²SCAN0, which has 25% exact exchange at every range, with the rest of exchange and correlation from r²SCAN."], "in_general": "Bands and any moments are made self-consistent in the hybrid from the ground state's magnetic order, with atoms held and without spin–orbit coupling. The less a crystal screens, the more exact exchange it needs. In our tests against 125 nonmagnetic solids' measured gaps, HSE06 was mostly nearer where PBE0 gave under 5 eV, which averaged 0.5 too wide. PBE0 was nearer above. Beyond 6.5 eV both fell short. The DFT code gives the levels and the moments, and our own scripts find the band edges among them.", "caveats": ["Spin–orbit coupling, which is left out, may narrow this gap. In our tests on 202 insulators with thallium, pooled over methods from PBE and r²SCAN to hybrids and G₀W₀, it took 0.15 eV off the gap in the median, and up to 1.0."]}, "notes": ["The DFT code calculated the crystal as relaxed in r²SCAN+rVV10, with no atom moved, in r²SCAN0, which has 25% exact exchange at every range, with the rest of exchange and correlation from r²SCAN."], "values": {"band_gap_by_r²SCAN0_in_eV": 4.13}, "structure": {"cell": {"a": 7.652}, "sites": [["Tl", "6b", 0, 0.5, 0.5], ["Ta", "2a", 0, 0, 0], ["S", "8c", 0.1718, 0.1718, 0.1718]], "relaxed_in": "r²SCAN+rVV10", "starting_structure": "a measured one from the Crystallography Open Database"}, "notes_on_the_results": {"notes": ["Band gap (r²SCAN0): 4.13 eV, indirect, from N to H. The least direct gap is 4.14 eV, at N. Spin–orbit coupling, which is left out, may narrow this gap. In our tests on 202 insulators with thallium, pooled over methods from PBE and r²SCAN to hybrids and G₀W₀, it took 0.15 eV off the gap in the median, and up to 1.0. r²SCAN+rVV10's own gap is 2.81 eV, and its least direct gap is 2.82 eV."]}, "run_times": {"this_calculation": ["r²SCAN0 single point with band energies (8 atoms, 4×4×4 k-mesh, bands at 2 k-points): 26 s on 16 vCPUs (AMD EPYC)."]}}